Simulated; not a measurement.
{"material": "amorphous Sb₂₃Se₇₇", "nominal_atomic_percent": {"Sb": 23.0, "Se": 77.0}, "how_its_cells_were_made": "A learned potential (a NEP) cooled 6 melts of about 100 atoms (starting temperature 1200 K) at 0.7 K/ps, under 0.3 GPa, and another, PET-MAD, annealed them. VASP, in r²SCAN+rVV10 without spin, then relaxed each glass's atoms and volume at 0 K. The melts were cooled under a load, which was chosen to bring six trial glasses near their measured densities. So fast a quench leaves more disorder than a real glass has, and the composition may really crystallise or unmix.", "cell": "Number 4 of 6. One cell's values scatter about the glass's.", "atoms_in_the_cell": {"Sb": 24, "Se": 79}, "structure": {"method": "A learned potential's quench, last relaxed in r²SCAN+rVV10 by our DFT code.", "cubic_cell_side_angstrom": 14.605, "positions_angstrom": {"Sb": [[10.1, 6.45, 2.77], [10.89, 1.55, 12.44], [11.67, 9.06, 9.4], [9.33, 10.46, 2.42], [5.27, 3.44, 7.01], [13.04, 0.49, 9.77], [10.36, 14.33, 6.18], [13.22, 11.99, 6.17], [2.44, 12.49, 6.78], [13.29, 2.67, 5.65], [7.2, 10.87, 9.73], [6.74, 9.48, 5.9], [12.54, 9.12, 0.43], [2.7, 6.14, 13.46], [9.86, 5.54, 10.15], [2.78, 6.59, 9.6], [5.25, 1.02, 13.87], [12.42, 12.92, 0.04], [7.78, 2.88, 3.68], [11.57, 6.67, 6.67], [7.38, 3.65, 12.22], [4.41, 13.38, 11.08], [5.94, 13.78, 6.95], [2.99, 10.36, 2.02]], "Se": [[12.26, 10.86, 13.09], [2.17, 9.03, 5.68], [4.1, 14.6, 5.17], [2.07, 10.45, 8.63], [3.97, 7.76, 6.45], [11.38, 12.52, 7.9], [6.89, 4.92, 0.5], [7.23, 1.95, 6.15], [0.17, 10.72, 10.02], [8.54, 11.94, 0.48], [12.94, 2.63, 11.27], [0.33, 6.59, 14.38], [11.15, 8.52, 4.49], [1.02, 10.07, 0.26], [2.66, 13.49, 0.69], [0.92, 14.55, 10.44], [12.92, 3.63, 0.54], [1.18, 3.08, 7.34], [8.4, 12.83, 5.07], [4.2, 7.31, 0.72], [4.33, 4.65, 10.38], [2.19, 9.41, 12.88], [8.67, 5.1, 5.14], [4.0, 6.18, 2.77], [4.93, 10.14, 11.03], [7.8, 1.43, 13.4], [5.23, 11.14, 7.23], [9.99, 13.77, 0.52], [13.35, 8.14, 3.65], [11.93, 7.01, 11.02], [2.99, 3.65, 14.24], [14.6, 2.05, 1.14], [11.75, 13.74, 11.58], [0.54, 5.43, 10.18], [2.81, 5.77, 7.12], [4.42, 1.37, 11.43], [0.41, 8.85, 11.43], [9.57, 1.07, 10.21], [9.71, 9.43, 12.02], [6.81, 13.46, 9.93], [9.67, 8.03, 7.98], [8.67, 11.56, 11.7], [1.11, 13.03, 13.59], [4.02, 3.73, 4.73], [0.23, 13.84, 7.04], [12.28, 11.11, 2.06], [13.63, 5.85, 3.25], [11.3, 2.93, 7.33], [8.03, 7.96, 11.28], [1.23, 11.64, 3.48], [12.12, 13.61, 4.44], [5.7, 9.83, 13.21], [6.85, 5.49, 7.44], [8.89, 4.19, 1.39], [9.9, 8.38, 0.79], [8.98, 10.81, 6.21], [3.61, 14.35, 8.19], [5.29, 4.05, 2.64], [6.99, 0.46, 2.53], [9.87, 4.46, 12.58], [5.98, 6.17, 9.65], [13.39, 8.24, 7.6], [1.99, 8.35, 3.38], [6.9, 9.29, 2.06], [7.77, 6.88, 3.8], [11.59, 3.23, 3.51], [1.85, 3.35, 1.69], [12.02, 4.73, 8.77], [1.35, 13.87, 2.63], [4.73, 0.1, 2.87], [5.83, 10.59, 3.72], [6.6, 7.63, 13.17], [10.06, 1.46, 3.56], [13.87, 4.74, 13.32], [1.11, 3.18, 9.66], [0.71, 0.59, 12.69], [5.42, 13.06, 13.52], [8.24, 2.93, 9.69], [14.36, 5.03, 5.41]]}}, "density": {"method": "The volume that VASP's r²SCAN+rVV10 gave after the learned potential's quench.", "known_error": "It was about 4% under the measured density in 32 chalcogenide glasses and films.", "g_per_cm3": 4.88}, "thermal_conductivity": {"method": "Calculated by the harmonic theory of Allen and Feldman, in r²SCAN+rVV10 without spin, by our plane-wave PAW DFT code. That relaxed the cell's atoms again at its volume, to 0.003 eV/Å, and found its force constants by perturbation theory, at 300 eV and Γ. They were interpolated to 4×4×4 wavevectors. The long-ranged forces of the Born charges are left out in this cell, where the filled and empty levels at that k-point, which may be a defect's, lie within 0.5 eV, and the levels there are smeared by 0.05 eV. A mode's diffusivity sums its couplings to the others by the heat flux, and we gave that sum's delta function a Gaussian's standard deviation of 0.32 meV, which is four spacings of the lower half of the modes. The modes have Bose–Einstein statistics, and the structure is frozen at every temperature. Anharmonicity, the long free paths of sound waves, any electrons' heat and a film's interfaces are left out.", "known_error": "It usually reads low, and it failed its check on changes. For about 35 chalcogenide glasses and films at room temperature, it gave a median of about 0.75 of the measured value, and 0.6 to 1.15 for eight in ten. Most bulk selenides read about 0.7, as did Ge₂Sb₂Te₅, the best-measured film, while one laboratory's films and two Te-rich glasses mostly read high. It followed the changes among bulk Ge–Ga–Se glasses, but among like tellurides it did worse than assuming none. Other temperatures are unchecked, and many such glasses soften or crystallise below 600 K.", "at_300_k_w_per_m_k": 0.143, "along_x_y_and_z_at_300_k_w_per_m_k": [0.147, 0.142, 0.141], "by_temperature_w_per_m_k": {"100 K": 0.133, "150 K": 0.139, "200 K": 0.141, "250 K": 0.142, "300 K": 0.143, "400 K": 0.144, "500 K": 0.144, "600 K": 0.144}}, "run_times": ["r²SCAN+rVV10 relaxation, perturbation theory and Allen–Feldman sums in our DFT code (103 atoms): 1,232 s on 16 vCPUs (AMD EPYC)."]}